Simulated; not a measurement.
{"series": "Permittivity and gap: perovskite CaTiO₃ with 3 M for Ti in 8 formula units, with its cations in a quasi-random order, stress-free", "what_changes": "M", "about": "These values are gathered from the members' own records, and the series may have further members that aren't given here. A pair of members is compared in the methods that have both. The methods disagree on it if two put it in opposite orders, each by more than any stated margin, and it's otherwise too close to tell if one is within that margin. Signs are counted likewise. A percentage is null where the mean size is within the margin. Agreement between methods doesn't show that they're right.", "quantities": [{"quantity": "1000 over the mean static permittivity", "methods_and_checks": ["DFT in VASP at 0 K, in small ordered cells, from structures that the learned potential PET-MAD proposed. Each functional has its own relaxations. A ferroelectric cell's permittivity is that of one frozen domain. So a dopant or strain that makes it more polar can lower it here, and yet raise it at room temperature, by bringing the Curie point nearer. No such permittivity has a check against measurements. Of the checks against measurements that bear on such cells, r²SCAN+rVV10 passed 2 and missed 3, as the members' records say. It missed the check of changes with doping and alloying. A doped cell is one arrangement in one shape of cell, either of which can decide the sign of a change. Undoped CaTiO₃'s permittivity in r²SCAN+rVV10 is about 290 to 590 along its axes, against a measured 170 at room temperature (quoted by Železný and others)."], "members": [{"member": "Hf", "note": "As the cell repeats, its added Hf atoms form endless sheets of sites under 4 Å apart. By formal charges, its ions' shifts give a polarisation in µC/cm² of 5.9 in r²SCAN+rVV10, 6.4 in PBEsol and 4.7 in the LDA. Its own record lists a doubt.", "r²SCAN+rVV10": 14.1, "PBEsol": 15.5, "LDA": 13.2}, {"member": "Sn", "note": "As the cell repeats, its added Sn atoms form endless sheets of sites under 4 Å apart. By formal charges, its ions' shifts give a polarisation in µC/cm² of 4.8 in r²SCAN+rVV10, 5.5 in PBEsol and 3.3 in the LDA. Its own record lists a doubt.", "r²SCAN+rVV10": 12.4, "PBEsol": 14.0, "LDA": 11.6}, {"member": "Zr", "note": "As the cell repeats, its added Zr atoms form endless sheets of sites under 4 Å apart. By formal charges, its ions' shifts give a polarisation in µC/cm² of 6.3 in r²SCAN+rVV10, 6.5 in PBEsol and 5 in the LDA. Its own record lists a doubt.", "r²SCAN+rVV10": 14.3, "PBEsol": 14.7, "LDA": 13.1}], "agreement": {"margin": 0.4, "all methods": {"on_each_member's_sign": {"agree": 3, "disagree": 0}, "on_each_pair's_order": {"agree": 2, "disagree": 0, "too_close_to_tell": 1}}, "PBEsol against r²SCAN+rVV10": {"on_each_member's_sign": {"agree": 3, "disagree": 0}, "on_each_pair's_order": {"agree": 2, "disagree": 0, "too_close_to_tell": 1}, "mean_difference": 1.13, "mean_absolute_difference_as_percent_of_the_mean_size": 8.3, "mean_absolute_difference_in_changes_between_members_as_percent_of_their_mean_size": 63.2}, "LDA against r²SCAN+rVV10": {"on_each_member's_sign": {"agree": 3, "disagree": 0}, "on_each_pair's_order": {"agree": 2, "disagree": 0, "too_close_to_tell": 1}, "mean_difference": -0.967, "mean_absolute_difference_as_percent_of_the_mean_size": 7.1, "mean_absolute_difference_in_changes_between_members_as_percent_of_their_mean_size": 21.1}}}, {"quantity": "the permittivity between fields of ±1 MV/cm along the most polarisable axis", "methods_and_checks": ["DFT in VASP at 0 K, in small ordered cells, from structures that the learned potential PET-MAD proposed. Each functional has its own relaxations. Of the checks against measurements that bear on such cells, r²SCAN+rVV10 passed none and missed 1, as the members' records say. A doped cell is one arrangement in one shape of cell, either of which can decide the sign of a change."], "members": [{"member": "Hf", "note": "As the cell repeats, its added Hf atoms form endless sheets of sites under 4 Å apart. The field switches it in r²SCAN+rVV10 and the LDA. Its own record lists a doubt.", "r²SCAN+rVV10": 144.0, "PBEsol": 91.6, "LDA": 128.0}, {"member": "Sn", "note": "As the cell repeats, its added Sn atoms form endless sheets of sites under 4 Å apart. The field switches it in every functional. Its own record lists a doubt.", "r²SCAN+rVV10": 127.0, "PBEsol": 133.0, "LDA": 106.0}, {"member": "Zr", "note": "As the cell repeats, its added Zr atoms form endless sheets of sites under 4 Å apart. The field switches it in the LDA. Its own record lists a doubt.", "r²SCAN+rVV10": 92.7, "PBEsol": 98.7, "LDA": 137.0}], "agreement": {"margin": 3.2, "all methods": {"on_each_member's_sign": {"agree": 3, "disagree": 0}, "on_each_pair's_order": {"agree": 0, "disagree": 3}}, "PBEsol against r²SCAN+rVV10": {"on_each_member's_sign": {"agree": 3, "disagree": 0}, "on_each_pair's_order": {"agree": 1, "disagree": 2}, "mean_difference": -13.5, "mean_absolute_difference_as_percent_of_the_mean_size": 17.7, "mean_absolute_difference_in_changes_between_members_as_percent_of_their_mean_size": 113.8}, "LDA against r²SCAN+rVV10": {"on_each_member's_sign": {"agree": 3, "disagree": 0}, "on_each_pair's_order": {"agree": 1, "disagree": 2}, "mean_difference": 2.43, "mean_absolute_difference_as_percent_of_the_mean_size": 22.4, "mean_absolute_difference_in_changes_between_members_as_percent_of_their_mean_size": 127.3}}}, {"quantity": "the gap, in eV", "methods_and_checks": ["DFT in VASP at 0 K, in small ordered cells, from structures that the learned potential PET-MAD proposed. Each functional has its own relaxations, but for the hybrids and any G₀W₀, which are on the r²SCAN+rVV10 structures. Of the checks against measurements that bear on such cells, HSE06 passed 1 and missed none, as the members' records say. A doped cell is one arrangement in one shape of cell, either of which can decide the sign of a change."], "members": [{"member": "Hf", "note": "As the cell repeats, its added Hf atoms form endless sheets of sites under 4 Å apart. Its own record lists a doubt.", "r²SCAN+rVV10": 2.94, "PBEsol": 2.58, "LDA": 2.42, "HSE06": 4.12, "dielectric-dependent hybrid": 4.27}, {"member": "Sn", "note": "As the cell repeats, its added Sn atoms form endless sheets of sites under 4 Å apart. Its own record lists a doubt.", "r²SCAN+rVV10": 2.97, "PBEsol": 2.63, "LDA": 2.53, "HSE06": 4.16, "dielectric-dependent hybrid": 4.35}, {"member": "Zr", "note": "As the cell repeats, its added Zr atoms form endless sheets of sites under 4 Å apart. Its own record lists a doubt.", "r²SCAN+rVV10": 3.0, "PBEsol": 2.63, "LDA": 2.48, "HSE06": 4.18, "dielectric-dependent hybrid": 4.32}], "agreement": {"margin": 0.02, "all methods": {"on_each_member's_sign": {"agree": 3, "disagree": 0}, "on_each_pair's_order": {"agree": 2, "disagree": 1}}, "PBEsol against r²SCAN+rVV10": {"on_each_member's_sign": {"agree": 3, "disagree": 0}, "on_each_pair's_order": {"agree": 2, "disagree": 0, "too_close_to_tell": 1}, "mean_difference": -0.357, "mean_absolute_difference_as_percent_of_the_mean_size": 12.0, "mean_absolute_difference_in_changes_between_members_as_percent_of_their_mean_size": 50.0}, "LDA against r²SCAN+rVV10": {"on_each_member's_sign": {"agree": 3, "disagree": 0}, "on_each_pair's_order": {"agree": 2, "disagree": 1}, "mean_difference": -0.493, "mean_absolute_difference_as_percent_of_the_mean_size": 16.6, "mean_absolute_difference_in_changes_between_members_as_percent_of_their_mean_size": 133.3}, "HSE06 against r²SCAN+rVV10": {"on_each_member's_sign": {"agree": 3, "disagree": 0}, "on_each_pair's_order": {"agree": 2, "disagree": 0, "too_close_to_tell": 1}, "mean_difference": 1.18, "mean_absolute_difference_as_percent_of_the_mean_size": 39.8, "mean_absolute_difference_in_changes_between_members_as_percent_of_their_mean_size": 16.7}, "dielectric-dependent hybrid against r²SCAN+rVV10": {"on_each_member's_sign": {"agree": 3, "disagree": 0}, "on_each_pair's_order": {"agree": 2, "disagree": 1}, "mean_difference": 1.34, "mean_absolute_difference_as_percent_of_the_mean_size": 45.2, "mean_absolute_difference_in_changes_between_members_as_percent_of_their_mean_size": 100.0}}}]}